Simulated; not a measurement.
{"formula": "Y2Mo3O12", "space_group": "P-42_1m", "property": "elastic stiffness", "method": {"name": "r²SCAN, from the stresses under strains of about 1% with the atoms relaxed, at 0 K", "program": "dft", "known_error": "In our tests of r²SCAN on semiconductors and insulators without moments, the bulk modulus was typically 6% from the measured one (167 crystals), and the shear modulus 4%, mostly too high (57)."}, "notes": ["The constants are the independent ones, in Voigt's notation, with x along a and y in the plane of a and b.", "The first three moduli are a polycrystal's, as Hill's means of Reuss's and Voigt's bounds, and they give the sound speeds and the Debye temperature. The hydrostatic bulk modulus is a single crystal's, in the limit of zero pressure. The minimum conductivity is Cahill's estimate of what vibrations alone would carry in the same solid fully disordered, at high temperature, and isn't the crystal's.", "An elastically stable crystal can still have unstable vibrations.", "The remaining notes are on the crystal's structure and ground state.", "A real form can lie above another if it is made at high pressure or temperature. DFT can also misrank two forms, as r²SCAN puts rutile above anatase, and hcp Co above bcc.", "In a wide-gap oxide of Ti, V, Nb, Ta, Mo or W, the gap in r²SCAN is typically 0 to 15% below the measured edge of absorption, by our tests."], "caution": "The crystal's structure or ground state is in some doubt; see the notes after the results.", "structure": {"cell": {"a": 7.366, "c": 10.569}, "sites": [["Y", "4e", 0.1865, 0.6865, 0.2615], ["Mo", "2a", 0, 0, 0], ["Mo", "4e", 0.2069, 0.7069, 0.6444], ["O", "4e", 0.1946, 0.6946, 0.4789], ["O", "4e", 0.3734, 0.8734, 0.6904], ["O", "8f", 0.0045, 0.225, 0.704], ["O", "8f", 0.0407, 0.8095, 0.0967]], "relaxed_in": "r²SCAN", "starting_structure": "a calculated one from the Materials Project"}, "values": {"bulk_modulus_GPa": 65.7, "shear_modulus_GPa": 33.2, "young_modulus_GPa": 85.2, "poisson_ratio": 0.28, "elastically_stable": true, "elastic_constants_GPa": {"C11": 114, "C12": 45.8, "C13": 39.6, "C33": 113, "C44": 29.7, "C66": 35.0}, "density_g_per_cm3": 3.81, "hydrostatic_bulk_modulus_GPa": 65.7, "bulk_modulus_bounds_GPa": [65.7, 65.7], "shear_modulus_bounds_GPa": [33.0, 33.3], "universal_anisotropy_index": 0.04, "bulk_over_shear_modulus": 1.98, "young_moduli_along_x_y_z_GPa": [90.0, 90.0, 93.8], "linear_compressibilities_along_x_y_z_per_TPa": [4.92, 4.92, 5.38], "longitudinal_sound_speed_km_per_s": 5.37, "transverse_sound_speed_km_per_s": 2.95, "mean_sound_speed_km_per_s": 3.29, "debye_temperature_K": 382, "minimum_lattice_thermal_conductivity_W_per_m_K": 0.95}, "measured": ["Measured: density 4.79 g/cm³ (tetragonal)."], "ground_state": {"method": "r²SCAN", "program": "dft", "energy_above_hull_meV_per_atom": 8, "magnetic_order": "none"}, "notes_on_the_results": {"notes": ["The remaining notes are on the crystal's structure and ground state.", "The crystal lies 8 meV per atom above another structure of this formula, one built by analogy with a form of Sm₂Mo₃O₁₂, in space group C2/c."]}, "run_times": {"this_property": ["r²SCAN relaxation in a fixed cell for the elastic constants, 5 runs (34 atoms, 36 k-points): from 15 s (2 steps) to 61 s (7 steps) on 16 vCPUs (AMD EPYC), summing to 3.5 min."]}}